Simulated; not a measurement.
{"material": "amorphous Zr₀.₈Lu₀.₂O₁.₉ on GaN", "family": "amorphous insulators on GaN and silicon carbide", "design": {"channel": "GaN", "host": "Zr", "guest": "Lu", "share": 0.2, "nitrogen": 0}, "what": "one periodic stack of amorphous Zr₀.₈Lu₀.₂O₁.₉ and GaN(0001), with two interfaces", "formula": "Ga120Lu8Zr32H18N120O85", "method": "Quenched from the melt with the learned potential PET-MAD, and partly relaxed in r²SCAN with the channel's inner planes held. The barriers use this stack's line-up, HSE06 edges for the channel, and dielectric-dependent PBE0 edges for the vibrating glass. The channel is two mirrored halves, whose backs are capped with hydrogen and face each other across a gap.", "check_against_measurements": {"summary": "Barriers for holes were compared with 18 photoemission values from three groups, mostly of simple oxides on GaN. A change of insulator within one group's values was 0.63 eV off, against 1.03 eV for predicting no change, but among the metal oxides alone it was hardly better than predicting no change. Barriers for electrons failed the same check (1.6 eV off, no better than no change), and oxynitrides, the interface's own dipole and the other properties are unchecked.", "properties": {"barrier for holes": {"bar": "missed, with an error in a change of 0.63 eV, where 0.5 was allowed and predicting no change gives 1.03", "least_change_taken_as_resolved": "0.65 eV"}}, "failed": {"barrier for electrons": "an error in a change of 1.63 eV, against a bar of 0.50 and 1.60 for predicting no change"}}, "known_limit": "Against 12 measured cases on GaN and SiC, ten of this method's conduction edges were within about 0.8 eV, as often high as low. MgO's was about 3 eV too low, and that of an oxide of Al and Ti 1.5 eV too high. So a change in the barrier for electrons between insulators was no better than predicting none.", "caveats": ["By our own rule, a cell is partly crystallised if its cations' strongest Bragg peak is over half a perfect crystal's. Glassy ones have 0.15 to 0.4 of it, and some lie between.", "The hybrid's gaps of these glasses can miss those of real films by about 2 eV either way. Silica's is 9.9 eV against a measured 8.9 (Afanas'ev and Stesmans, 2000), and MgO's barriers on GaN are 2.3 eV for holes and 0.1 for electrons, against a measured 1.2 and 2.8 (Supardan and colleagues, 2019)."], "against_photoemission": "This very pair wasn't compared. In the check's ZrO₂ on GaN, the insulator's conduction edge over the channel's valence edge is 0.32 eV below one group's measured value, and the barrier for holes is 0.75 eV above one group's measured value. This design may miss by another amount.", "quench_ps": 13.8, "partly_crystallised": false, "strongest_bragg_peak_of_the_cations": 0.269, "barriers_ev": {"electrons": 1.992, "holes": 0.521}, "r2scan_gap_at_one_k_point_ev": 2.187, "largest_force_left_ev_angstrom": 0.088, "structure_from_learned_potential": {"lattice_angstrom": [[9.567, 5.524, 0.0], [-9.567, 5.524, 0.0], [0.0, 0.0, 47.275]], "sites_fractional": [["Ga", 0.9967, 0.4982, 0.5927], ["Ga", 0.1649, 0.8299, 0.5926], ["Ga", 0.9997, 0.9931, 0.5947], ["Ga", 0.1564, 0.3267, 0.5918], ["Ga", 0.332, 0.6689, 0.5918], ["Ga", 0.3316, 0.1656, 0.5944], ["Ga", 0.4947, 0.4983, 0.5926], ["Ga", 0.6641, 0.832, 0.5936], ["Ga", 0.4971, 0.9972, 0.5953], ["Ga", 0.6645, 0.3307, 0.5941], ["Ga", 0.828, 0.6642, 0.5919], ["Ga", 0.8264, 0.1585, 0.5911], ["N", 0.163, 0.6637, 0.5791], ["N", 0.3315, 0.9978, 0.5806], ["N", 0.1637, 0.162, 0.5804], ["N", 0.3268, 0.4967, 0.5799], ["N", 0.5002, 0.8348, 0.5798], ["N", 0.4989, 0.3333, 0.5805], ["N", 0.6615, 0.665, 0.5795], ["N", 0.8341, 0.9945, 0.5801], ["N", 0.6603, 0.1626, 0.5796], ["N", 0.8285, 0.4979, 0.5798], ["N", 0.998, 0.8287, 0.5796], ["N", 0.9918, 0.3286, 0.5789], ["Ga", 0.166, 0.6664, 0.5382], ["Ga", 0.3338, 1.0, 0.5391], ["Ga", 0.1665, 0.1655, 0.5389], ["Ga", 0.3327, 0.4996, 0.5384], ["Ga", 0.5006, 0.8345, 0.5386], ["Ga", 0.5001, 0.3332, 0.5389], ["Ga", 0.666, 0.6667, 0.5383], ["Ga", 0.834, 0.9989, 0.5386], ["Ga", 0.6651, 0.166, 0.5386], ["Ga", 0.8324, 0.4994, 0.5385], ["Ga", 0.0, 0.8331, 0.5384], ["Ga", 0.999, 0.3329, 0.538], ["N", 0.0, 0.5, 0.525], ["N", 0.1667, 0.8333, 0.525], ["N", 0.0, 0.0, 0.525], ["N", 0.1667, 0.3333, 0.525], ["N", 0.3333, 0.6667, 0.525], ["N", 0.3333, 0.1667, 0.525], ["N", 0.5, 0.5, 0.525], ["N", 0.6667, 0.8333, 0.525], ["N", 0.5, 0.0, 0.525], ["N", 0.6667, 0.3333, 0.525], ["N", 0.8333, 0.6667, 0.525], ["N", 0.8333, 0.1667, 0.525], ["Ga", 0.0, 0.5, 0.4836], ["Ga", 0.1667, 0.8333, 0.4836], ["Ga", 0.0, 0.0, 0.4836], ["Ga", 0.1667, 0.3333, 0.4836], ["Ga", 0.3333, 0.6667, 0.4836], ["Ga", 0.3333, 0.1667, 0.4836], ["Ga", 0.5, 0.5, 0.4836], ["Ga", 0.6667, 0.8333, 0.4836], ["Ga", 0.5, 0.0, 0.4836], ["Ga", 0.6667, 0.3333, 0.4836], ["Ga", 0.8333, 0.6667, 0.4836], ["Ga", 0.8333, 0.1667, 0.4836], ["N", 0.1667, 0.6667, 0.4701], ["N", 0.3333, 1.0, 0.4701], ["N", 0.1667, 0.1667, 0.4701], ["N", 0.3333, 0.5, 0.4701], ["N", 0.5, 0.8333, 0.4701], ["N", 0.5, 0.3333, 0.4701], ["N", 0.6667, 0.6667, 0.4701], ["N", 0.8333, 1.0, 0.4701], ["N", 0.6667, 0.1667, 0.4701], ["N", 0.8333, 0.5, 0.4701], ["N", 0.0, 0.8333, 0.4701], ["N", 1.0, 0.3333, 0.4701], ["Ga", 0.1667, 0.6667, 0.4287], ["Ga", 0.3333, 1.0, 0.4287], ["Ga", 0.1667, 0.1667, 0.4287], ["Ga", 0.3333, 0.5, 0.4287], ["Ga", 0.5, 0.8333, 0.4287], ["Ga", 0.5, 0.3333, 0.4287], ["Ga", 0.6667, 0.6667, 0.4287], ["Ga", 0.8333, 1.0, 0.4287], ["Ga", 0.6667, 0.1667, 0.4287], ["Ga", 0.8333, 0.5, 0.4287], ["Ga", 0.0, 0.8333, 0.4287], ["Ga", 1.0, 0.3333, 0.4287], ["N", 0.0, 0.5, 0.4151], ["N", 0.1667, 0.8333, 0.4151], ["N", 0.0, 0.0, 0.4151], ["N", 0.1667, 0.3333, 0.4151], ["N", 0.3333, 0.6667, 0.4151], ["N", 0.3333, 0.1667, 0.4151], ["N", 0.5, 0.5, 0.4151], ["N", 0.6667, 0.8333, 0.4151], ["N", 0.5, 0.0, 0.4151], ["N", 0.6667, 0.3333, 0.4151], ["N", 0.8333, 0.6667, 0.4151], ["N", 0.8333, 0.1667, 0.4151], ["Ga", 0.0, 0.5, 0.3737], ["Ga", 0.1667, 0.8333, 0.3737], ["Ga", 0.0, 0.0, 0.3737], ["Ga", 0.1667, 0.3333, 0.3737], ["Ga", 0.3333, 0.6667, 0.3737], ["Ga", 0.3333, 0.1667, 0.3737], ["Ga", 0.5, 0.5, 0.3737], ["Ga", 0.6667, 0.8333, 0.3737], ["Ga", 0.5, 0.0, 0.3737], ["Ga", 0.6667, 0.3333, 0.3737], ["Ga", 0.8333, 0.6667, 0.3737], ["Ga", 0.8333, 0.1667, 0.3737], ["N", 0.1667, 0.6667, 0.3602], ["N", 0.3333, 1.0, 0.3602], ["N", 0.1667, 0.1667, 0.3602], ["N", 0.3333, 0.5, 0.3602], ["N", 0.5, 0.8333, 0.3602], ["N", 0.5, 0.3333, 0.3602], ["N", 0.6667, 0.6667, 0.3602], ["N", 0.8333, 1.0, 0.3602], ["N", 0.6667, 0.1667, 0.3602], ["N", 0.8333, 0.5, 0.3602], ["N", 0.0, 0.8333, 0.3602], ["N", 1.0, 0.3333, 0.3602], ["H", 0.3333, 1.0, 0.3386], ["H", 0.1667, 0.1667, 0.3386], ["H", 0.3333, 0.5, 0.3386], ["H", 0.5, 0.8333, 0.3386], ["H", 0.6667, 0.6667, 0.3386], ["H", 0.6667, 0.1667, 0.3386], ["H", 0.8333, 0.5, 0.3386], ["H", 0.0, 0.8333, 0.3386], ["H", 1.0, 0.3333, 0.3386], ["Ga", 0.0044, 0.5039, 0.9995], ["Ga", 0.168, 0.8358, 0.0013], ["Ga", 0.0048, 0.0005, 0.9999], ["Ga", 0.165, 0.331, 0.9992], ["Ga", 0.3351, 0.67, 0.0018], ["Ga", 0.3348, 0.1669, 0.9993], ["Ga", 0.501, 0.5019, 0.0069], ["Ga", 0.6684, 0.8413, 0.9985], ["Ga", 0.497, 0.9953, 0.9976], ["Ga", 0.6717, 0.3373, 0.9998], ["Ga", 0.8373, 0.6705, 0.9996], ["Ga", 0.8337, 0.1646, 0.0069], ["N", 0.1674, 0.6684, 0.0146], ["N", 0.3371, 0.0033, 0.0135], ["N", 0.1703, 0.1687, 0.0135], ["N", 0.3311, 0.4983, 0.0135], ["N", 0.5032, 0.837, 0.0142], ["N", 0.5024, 0.3346, 0.0136], ["N", 0.6677, 0.6721, 0.0126], ["N", 0.8392, 0.0005, 0.0143], ["N", 0.6653, 0.1648, 0.0128], ["N", 0.8363, 0.5024, 0.0131], ["N", 0.0018, 0.8355, 0.0147], ["N", 0.0007, 0.3337, 0.0139], ["Ga", 0.1665, 0.6672, 0.0553], ["Ga", 0.334, 0.0002, 0.0547], ["Ga", 0.1672, 0.1666, 0.0546], ["Ga", 0.3314, 0.4996, 0.0556], ["Ga", 0.5009, 0.8347, 0.0549], ["Ga", 0.4998, 0.3316, 0.0556], ["Ga", 0.6688, 0.6695, 0.0552], ["Ga", 0.8344, 0.9985, 0.0557], ["Ga", 0.6644, 0.1656, 0.0551], ["Ga", 0.8343, 0.5006, 0.0545], ["Ga", 0.0008, 0.834, 0.0552], ["Ga", 0.0016, 0.3351, 0.0556], ["N", 0.0, 0.5, 0.0685], ["N", 0.1667, 0.8333, 0.0685], ["N", 0.0, 0.0, 0.0685], ["N", 0.1667, 0.3333, 0.0685], ["N", 0.3333, 0.6667, 0.0685], ["N", 0.3333, 0.1667, 0.0685], ["N", 0.5, 0.5, 0.0685], ["N", 0.6667, 0.8333, 0.0685], ["N", 0.5, 0.0, 0.0685], ["N", 0.6667, 0.3333, 0.0685], ["N", 0.8333, 0.6667, 0.0685], ["N", 0.8333, 0.1667, 0.0685], ["Ga", 0.0, 0.5, 0.1099], ["Ga", 0.1667, 0.8333, 0.1099], ["Ga", 0.0, 0.0, 0.1099], ["Ga", 0.1667, 0.3333, 0.1099], ["Ga", 0.3333, 0.6667, 0.1099], ["Ga", 0.3333, 0.1667, 0.1099], ["Ga", 0.5, 0.5, 0.1099], ["Ga", 0.6667, 0.8333, 0.1099], ["Ga", 0.5, 0.0, 0.1099], ["Ga", 0.6667, 0.3333, 0.1099], ["Ga", 0.8333, 0.6667, 0.1099], ["Ga", 0.8333, 0.1667, 0.1099], ["N", 0.1667, 0.6667, 0.1234], ["N", 0.3333, 1.0, 0.1234], ["N", 0.1667, 0.1667, 0.1234], ["N", 0.3333, 0.5, 0.1234], ["N", 0.5, 0.8333, 0.1234], ["N", 0.5, 0.3333, 0.1234], ["N", 0.6667, 0.6667, 0.1234], ["N", 0.8333, 1.0, 0.1234], ["N", 0.6667, 0.1667, 0.1234], ["N", 0.8333, 0.5, 0.1234], ["N", 0.0, 0.8333, 0.1234], ["N", 1.0, 0.3333, 0.1234], ["Ga", 0.1667, 0.6667, 0.1648], ["Ga", 0.3333, 1.0, 0.1648], ["Ga", 0.1667, 0.1667, 0.1648], ["Ga", 0.3333, 0.5, 0.1648], ["Ga", 0.5, 0.8333, 0.1648], ["Ga", 0.5, 0.3333, 0.1648], ["Ga", 0.6667, 0.6667, 0.1648], ["Ga", 0.8333, 1.0, 0.1648], ["Ga", 0.6667, 0.1667, 0.1648], ["Ga", 0.8333, 0.5, 0.1648], ["Ga", 0.0, 0.8333, 0.1648], ["Ga", 1.0, 0.3333, 0.1648], ["N", 0.0, 0.5, 0.1784], ["N", 0.1667, 0.8333, 0.1784], ["N", 0.0, 0.0, 0.1784], ["N", 0.1667, 0.3333, 0.1784], ["N", 0.3333, 0.6667, 0.1784], ["N", 0.3333, 0.1667, 0.1784], ["N", 0.5, 0.5, 0.1784], ["N", 0.6667, 0.8333, 0.1784], ["N", 0.5, 0.0, 0.1784], ["N", 0.6667, 0.3333, 0.1784], ["N", 0.8333, 0.6667, 0.1784], ["N", 0.8333, 0.1667, 0.1784], ["Ga", 0.0, 0.5, 0.2198], ["Ga", 0.1667, 0.8333, 0.2198], ["Ga", 0.0, 0.0, 0.2198], ["Ga", 0.1667, 0.3333, 0.2198], ["Ga", 0.3333, 0.6667, 0.2198], ["Ga", 0.3333, 0.1667, 0.2198], ["Ga", 0.5, 0.5, 0.2198], ["Ga", 0.6667, 0.8333, 0.2198], ["Ga", 0.5, 0.0, 0.2198], ["Ga", 0.6667, 0.3333, 0.2198], ["Ga", 0.8333, 0.6667, 0.2198], ["Ga", 0.8333, 0.1667, 0.2198], ["N", 0.1667, 0.6667, 0.2333], ["N", 0.3333, 1.0, 0.2333], ["N", 0.1667, 0.1667, 0.2333], ["N", 0.3333, 0.5, 0.2333], ["N", 0.5, 0.8333, 0.2333], ["N", 0.5, 0.3333, 0.2333], ["N", 0.6667, 0.6667, 0.2333], ["N", 0.8333, 1.0, 0.2333], ["N", 0.6667, 0.1667, 0.2333], ["N", 0.8333, 0.5, 0.2333], ["N", 0.0, 0.8333, 0.2333], ["N", 1.0, 0.3333, 0.2333], ["H", 0.3333, 1.0, 0.2549], ["H", 0.1667, 0.1667, 0.2549], ["H", 0.3333, 0.5, 0.2549], ["H", 0.5, 0.8333, 0.2549], ["H", 0.6667, 0.6667, 0.2549], ["H", 0.6667, 0.1667, 0.2549], ["H", 0.8333, 0.5, 0.2549], ["H", 0.0, 0.8333, 0.2549], ["H", 1.0, 0.3333, 0.2549], ["O", 0.1777, 0.9666, 0.824], ["Zr", 0.716, 0.426, 0.7097], ["O", 0.0555, 0.3571, 0.7236], ["O", 0.6915, 0.9121, 0.9632], ["O", 0.5948, 0.5675, 0.8593], ["Zr", 0.0882, 0.417, 0.9308], ["O", 0.1239, 0.9945, 0.912], ["Zr", 0.1281, 0.2932, 0.8639], ["O", 0.3536, 0.1736, 0.6327], ["O", 0.6114, 0.8123, 0.8542], ["Zr", 0.3043, 0.7877, 0.7636], ["O", 0.1514, 0.1322, 0.7802], ["O", 0.0291, 0.0048, 0.9611], ["O", 0.7125, 0.829, 0.6855], ["Zr", 0.1386, 0.2628, 0.7537], ["Zr", 0.8401, 0.2103, 0.7182], ["Zr", 0.7581, 0.8067, 0.8824], ["O", 0.151, 0.3113, 0.9605], ["O", 0.1022, 0.7332, 0.6873], ["Zr", 0.0983, 0.5553, 0.7122], ["O", 0.4693, 0.2647, 0.9064], ["O", 0.788, 0.6307, 0.6836], ["O", 0.3238, 0.992, 0.6812], ["Zr", 0.0036, 0.8168, 0.936], ["O", 0.498, 0.7101, 0.8064], ["O", 0.4905, 0.9885, 0.6353], ["Lu", 0.0116, 0.9175, 0.792], ["Zr", 0.5206, 0.7702, 0.7154], ["Zr", 0.2749, 0.7617, 0.9371], ["O", 0.6617, 0.1372, 0.9143], ["Zr", 0.2984, 0.4917, 0.6518], ["O", 0.1566, 0.8131, 0.6325], ["O", 0.2029, 0.1768, 0.721], ["O", 0.5112, 0.858, 0.7549], ["Lu", 0.0738, 0.1426, 0.6637], ["O", 0.983, 0.8908, 0.7451], ["O", 0.3291, 0.6787, 0.6306], ["O", 0.3098, 0.6821, 0.7261], ["O", 0.4768, 0.5856, 0.6868], ["O", 0.9759, 0.4814, 0.631], ["O", 0.1128, 0.2619, 0.907], ["O", 0.0095, 0.7212, 0.7981], ["O", 0.5328, 0.3176, 0.6865], ["O", 0.1383, 0.3227, 0.6307], ["O", 0.6718, 0.3095, 0.6334], ["O", 0.8954, 0.4178, 0.6914], ["Zr", 0.5179, 0.3627, 0.8684], ["Zr", 0.2925, 0.5324, 0.8104], ["Lu", 0.9221, 0.2337, 0.8072], ["O", 0.7348, 0.3992, 0.8741], ["O", 0.6693, 0.1616, 0.6786], ["O", 0.7395, 0.3005, 0.7368], ["Zr", 0.6713, 0.6901, 0.8217], ["O", 0.6967, 0.0545, 0.7974], ["Lu", 0.1797, 0.9752, 0.7173], ["O", 0.0488, 0.6584, 0.8556], ["O", 0.0765, 0.6037, 0.7524], ["O", 0.4641, 0.2432, 0.7799], ["O", 0.1236, 0.3798, 0.7891], ["O", 0.4092, 0.9424, 0.802], ["O", 0.0141, 0.9733, 0.6337], ["O", 0.7007, 0.5608, 0.7927], ["Zr", 0.6308, 0.9325, 0.9256], ["Zr", 0.2913, 0.7954, 0.662], ["O", 0.7999, 0.9902, 0.8993], ["O", 0.4997, 0.2483, 0.8354], ["Zr", 0.9309, 0.5781, 0.8876], ["O", 0.6707, 0.7554, 0.7403], ["O", 0.2494, 0.501, 0.8516], ["O", 0.4858, 0.5234, 0.632], ["O", 0.0726, 0.1731, 0.8304], ["Lu", 0.3921, 0.3743, 0.7084], ["O", 0.8166, 0.6803, 0.6313], ["Zr", 0.7666, 0.2351, 0.8776], ["O", 0.3565, 0.8058, 0.8517], ["Zr", 0.7216, 0.9484, 0.7642], ["O", 0.6353, 0.1041, 0.8473], ["O", 0.036, 0.4974, 0.9622], ["O", 0.3498, 0.6852, 0.9641], ["Zr", 0.5357, 0.9087, 0.8283], ["O", 0.5869, 0.7402, 0.9086], ["O", 0.3971, 0.4265, 0.8079], ["Lu", 0.5967, 0.1925, 0.8032], ["O", 0.3078, 0.2857, 0.8618], ["O", 0.9332, 0.2798, 0.8525], ["O", 0.8533, 0.6998, 0.9624], ["O", 0.8416, 0.7994, 0.8439], ["O", 0.0792, 0.6959, 0.917], ["Zr", 0.8341, 0.7701, 0.7189], ["O", 0.4858, 0.8567, 0.6809], ["Zr", 0.9913, 0.7893, 0.6567], ["Zr", 0.6836, 0.9884, 0.6636], ["O", 0.8229, 0.3628, 0.7965], ["O", 0.2257, 0.6712, 0.8002], ["O", 0.8023, 0.1355, 0.6302], ["O", 0.1709, 0.8391, 0.9623], ["O", 0.938, 0.3999, 0.9032], ["O", 0.581, 0.4556, 0.7329], ["O", 0.7058, 0.0011, 0.7205], ["O", 0.796, 0.8665, 0.7928], ["Zr", 0.8985, 0.5521, 0.7757], ["O", 0.8451, 0.5997, 0.7362], ["O", 0.2515, 0.3272, 0.6756], ["O", 0.8993, 0.1572, 0.6787], ["O", 0.9043, 0.1471, 0.7581], ["O", 0.6627, 0.8322, 0.6332], ["O", 0.2177, 0.5832, 0.6766], ["Zr", 0.6496, 0.6663, 0.6572], ["O", 0.2538, 0.9186, 0.7516], ["O", 0.3406, 0.4257, 0.7504], ["O", 0.9993, 0.9183, 0.688], ["O", 0.6572, 0.326, 0.9617], ["O", 0.3445, 0.1777, 0.9598], ["O", 0.4285, 0.8559, 0.909], ["Lu", 0.2859, 0.1908, 0.8187], ["Zr", 0.5249, 0.1825, 0.9374], ["Zr", 0.1755, 0.1548, 0.9355], ["O", 0.2448, 0.5786, 0.9129], ["Zr", 0.5107, 0.4324, 0.773], ["O", 0.4776, 0.9935, 0.9583], ["Zr", 0.4805, 0.1534, 0.6588], ["Zr", 0.8441, 0.3157, 0.6518], ["O", 0.8602, 0.7111, 0.9017], ["Zr", 0.1913, 0.7961, 0.8284], ["Lu", 0.4069, 0.6847, 0.8811]]}, "structure_after_r2scan": {"lattice_angstrom": [[9.567, 5.524, 0.0], [-9.567, 5.524, 0.0], [0.0, 0.0, 47.275]], "sites_fractional": [["Ga", 0.9975, 0.499, 0.5928], ["Ga", 0.1659, 0.8314, 0.5926], ["Ga", 0.001, 0.9953, 0.5941], ["Ga", 0.1582, 0.3292, 0.5921], ["Ga", 0.3321, 0.6698, 0.5923], ["Ga", 0.3327, 0.167, 0.5947], ["Ga", 0.495, 0.4998, 0.5928], ["Ga", 0.6645, 0.8337, 0.5937], ["Ga", 0.4979, 0.999, 0.5957], ["Ga", 0.6657, 0.3318, 0.5942], ["Ga", 0.8286, 0.6659, 0.592], ["Ga", 0.8275, 0.1602, 0.5917], ["N", 0.1637, 0.6649, 0.5792], ["N", 0.3325, 0.9994, 0.5806], ["N", 0.1656, 0.1646, 0.5802], ["N", 0.3279, 0.4987, 0.5798], ["N", 0.5002, 0.836, 0.58], ["N", 0.5001, 0.3351, 0.5806], ["N", 0.6619, 0.6665, 0.5796], ["N", 0.8343, 0.9961, 0.58], ["N", 0.6614, 0.1637, 0.5797], ["N", 0.8294, 0.4994, 0.5799], ["N", 0.9989, 0.8298, 0.5794], ["N", 0.9928, 0.3297, 0.5789], ["Ga", 0.1661, 0.6664, 0.5383], ["Ga", 0.334, 0.0002, 0.5392], ["Ga", 0.1668, 0.1661, 0.539], ["Ga", 0.3327, 0.4999, 0.5386], ["Ga", 0.5005, 0.8347, 0.5388], ["Ga", 0.5003, 0.3335, 0.5391], ["Ga", 0.6659, 0.6669, 0.5385], ["Ga", 0.8338, 0.9992, 0.5387], ["Ga", 0.6652, 0.166, 0.5388], ["Ga", 0.8325, 0.4995, 0.5387], ["Ga", 0.0002, 0.8332, 0.5385], ["Ga", 0.9991, 0.333, 0.5382], ["N", 0.0, 0.5, 0.525], ["N", 0.1667, 0.8333, 0.525], ["N", 0.0, 0.0, 0.525], ["N", 0.1667, 0.3333, 0.525], ["N", 0.3333, 0.6667, 0.525], ["N", 0.3333, 0.1667, 0.525], ["N", 0.5, 0.5, 0.525], ["N", 0.6667, 0.8333, 0.525], ["N", 0.5, 0.0, 0.525], ["N", 0.6667, 0.3333, 0.525], ["N", 0.8333, 0.6667, 0.525], ["N", 0.8333, 0.1667, 0.525], ["Ga", 0.0, 0.5, 0.4836], ["Ga", 0.1667, 0.8333, 0.4836], ["Ga", 0.0, 0.0, 0.4836], ["Ga", 0.1667, 0.3333, 0.4836], ["Ga", 0.3333, 0.6667, 0.4836], ["Ga", 0.3333, 0.1667, 0.4836], ["Ga", 0.5, 0.5, 0.4836], ["Ga", 0.6667, 0.8333, 0.4836], ["Ga", 0.5, 0.0, 0.4836], ["Ga", 0.6667, 0.3333, 0.4836], ["Ga", 0.8333, 0.6667, 0.4836], ["Ga", 0.8333, 0.1667, 0.4836], ["N", 0.1667, 0.6667, 0.4701], ["N", 0.3333, 1.0, 0.4701], ["N", 0.1667, 0.1667, 0.4701], ["N", 0.3333, 0.5, 0.4701], ["N", 0.5, 0.8333, 0.4701], ["N", 0.5, 0.3333, 0.4701], ["N", 0.6667, 0.6667, 0.4701], ["N", 0.8333, 1.0, 0.4701], ["N", 0.6667, 0.1667, 0.4701], ["N", 0.8333, 0.5, 0.4701], ["N", 0.0, 0.8333, 0.4701], ["N", 1.0, 0.3333, 0.4701], ["Ga", 0.1667, 0.6667, 0.4287], ["Ga", 0.3333, 1.0, 0.4287], ["Ga", 0.1667, 0.1667, 0.4287], ["Ga", 0.3333, 0.5, 0.4287], ["Ga", 0.5, 0.8333, 0.4287], ["Ga", 0.5, 0.3333, 0.4287], ["Ga", 0.6667, 0.6667, 0.4287], ["Ga", 0.8333, 1.0, 0.4287], ["Ga", 0.6667, 0.1667, 0.4287], ["Ga", 0.8333, 0.5, 0.4287], ["Ga", 0.0, 0.8333, 0.4287], ["Ga", 1.0, 0.3333, 0.4287], ["N", 0.0, 0.5, 0.4151], ["N", 0.1667, 0.8333, 0.4151], ["N", 0.0, 0.0, 0.4151], ["N", 0.1667, 0.3333, 0.4151], ["N", 0.3333, 0.6667, 0.4151], ["N", 0.3333, 0.1667, 0.4151], ["N", 0.5, 0.5, 0.4151], ["N", 0.6667, 0.8333, 0.4151], ["N", 0.5, 0.0, 0.4151], ["N", 0.6667, 0.3333, 0.4151], ["N", 0.8333, 0.6667, 0.4151], ["N", 0.8333, 0.1667, 0.4151], ["Ga", 0.0, 0.5, 0.3737], ["Ga", 0.1667, 0.8333, 0.3737], ["Ga", 0.0, 0.0, 0.3737], ["Ga", 0.1667, 0.3333, 0.3737], ["Ga", 0.3333, 0.6667, 0.3737], ["Ga", 0.3333, 0.1667, 0.3737], ["Ga", 0.5, 0.5, 0.3737], ["Ga", 0.6667, 0.8333, 0.3737], ["Ga", 0.5, 0.0, 0.3737], ["Ga", 0.6667, 0.3333, 0.3737], ["Ga", 0.8333, 0.6667, 0.3737], ["Ga", 0.8333, 0.1667, 0.3737], ["N", 0.1667, 0.6667, 0.3602], ["N", 0.3333, 1.0, 0.3602], ["N", 0.1667, 0.1667, 0.3602], ["N", 0.3333, 0.5, 0.3602], ["N", 0.5, 0.8333, 0.3602], ["N", 0.5, 0.3333, 0.3602], ["N", 0.6667, 0.6667, 0.3602], ["N", 0.8333, 1.0, 0.3602], ["N", 0.6667, 0.1667, 0.3602], ["N", 0.8333, 0.5, 0.3602], ["N", 0.0, 0.8333, 0.3602], ["N", 1.0, 0.3333, 0.3602], ["H", 0.3333, 1.0, 0.3386], ["H", 0.1667, 0.1667, 0.3386], ["H", 0.3333, 0.5, 0.3386], ["H", 0.5, 0.8333, 0.3386], ["H", 0.6667, 0.6667, 0.3386], ["H", 0.6667, 0.1667, 0.3386], ["H", 0.8333, 0.5, 0.3386], ["H", 0.0, 0.8333, 0.3386], ["H", 1.0, 0.3333, 0.3386], ["Ga", 0.0094, 0.5049, 0.9992], ["Ga", 0.1676, 0.8351, 0.0008], ["Ga", 0.0071, 0.0006, 0.998], ["Ga", 0.1656, 0.3276, 0.9981], ["Ga", 0.3402, 0.673, 0.0005], ["Ga", 0.3333, 0.1646, 0.0006], ["Ga", 0.5017, 0.5016, 0.0063], ["Ga", 0.6697, 0.8419, 0.9979], ["Ga", 0.4983, 0.9972, 0.9989], ["Ga", 0.6727, 0.3384, 0.9991], ["Ga", 0.8369, 0.6713, 0.9996], ["Ga", 0.8332, 0.1632, 0.0063], ["N", 0.1715, 0.6695, 0.0143], ["N", 0.3354, 0.0005, 0.0141], ["N", 0.1694, 0.1675, 0.0139], ["N", 0.3313, 0.4982, 0.0126], ["N", 0.5057, 0.8382, 0.0145], ["N", 0.5034, 0.3348, 0.0137], ["N", 0.667, 0.6719, 0.0129], ["N", 0.8411, 0.0004, 0.0137], ["N", 0.6673, 0.1676, 0.0132], ["N", 0.8396, 0.5033, 0.0125], ["N", 0.0024, 0.8357, 0.0144], ["N", 0.0016, 0.3329, 0.0132], ["Ga", 0.1673, 0.6677, 0.0549], ["Ga", 0.3333, 0.9993, 0.0548], ["Ga", 0.1664, 0.1662, 0.0545], ["Ga", 0.3312, 0.4997, 0.055], ["Ga", 0.501, 0.8345, 0.0548], ["Ga", 0.5001, 0.3318, 0.0554], ["Ga", 0.6685, 0.6695, 0.055], ["Ga", 0.8349, 0.9983, 0.0551], ["Ga", 0.6648, 0.1662, 0.055], ["Ga", 0.8348, 0.5009, 0.0541], ["Ga", 0.0009, 0.8343, 0.0548], ["Ga", 0.0016, 0.3348, 0.0551], ["N", 0.0, 0.5, 0.0685], ["N", 0.1667, 0.8333, 0.0685], ["N", 0.0, 0.0, 0.0685], ["N", 0.1667, 0.3333, 0.0685], ["N", 0.3333, 0.6667, 0.0685], ["N", 0.3333, 0.1667, 0.0685], ["N", 0.5, 0.5, 0.0685], ["N", 0.6667, 0.8333, 0.0685], ["N", 0.5, 0.0, 0.0685], ["N", 0.6667, 0.3333, 0.0685], ["N", 0.8333, 0.6667, 0.0685], ["N", 0.8333, 0.1667, 0.0685], ["Ga", 0.0, 0.5, 0.1099], ["Ga", 0.1667, 0.8333, 0.1099], ["Ga", 0.0, 0.0, 0.1099], ["Ga", 0.1667, 0.3333, 0.1099], ["Ga", 0.3333, 0.6667, 0.1099], ["Ga", 0.3333, 0.1667, 0.1099], ["Ga", 0.5, 0.5, 0.1099], ["Ga", 0.6667, 0.8333, 0.1099], ["Ga", 0.5, 0.0, 0.1099], ["Ga", 0.6667, 0.3333, 0.1099], ["Ga", 0.8333, 0.6667, 0.1099], ["Ga", 0.8333, 0.1667, 0.1099], ["N", 0.1667, 0.6667, 0.1234], ["N", 0.3333, 1.0, 0.1234], ["N", 0.1667, 0.1667, 0.1234], ["N", 0.3333, 0.5, 0.1234], ["N", 0.5, 0.8333, 0.1234], ["N", 0.5, 0.3333, 0.1234], ["N", 0.6667, 0.6667, 0.1234], ["N", 0.8333, 1.0, 0.1234], ["N", 0.6667, 0.1667, 0.1234], ["N", 0.8333, 0.5, 0.1234], ["N", 0.0, 0.8333, 0.1234], ["N", 1.0, 0.3333, 0.1234], ["Ga", 0.1667, 0.6667, 0.1648], ["Ga", 0.3333, 1.0, 0.1648], ["Ga", 0.1667, 0.1667, 0.1648], ["Ga", 0.3333, 0.5, 0.1648], ["Ga", 0.5, 0.8333, 0.1648], ["Ga", 0.5, 0.3333, 0.1648], ["Ga", 0.6667, 0.6667, 0.1648], ["Ga", 0.8333, 1.0, 0.1648], ["Ga", 0.6667, 0.1667, 0.1648], ["Ga", 0.8333, 0.5, 0.1648], ["Ga", 0.0, 0.8333, 0.1648], ["Ga", 1.0, 0.3333, 0.1648], ["N", 0.0, 0.5, 0.1784], ["N", 0.1667, 0.8333, 0.1784], ["N", 0.0, 0.0, 0.1784], ["N", 0.1667, 0.3333, 0.1784], ["N", 0.3333, 0.6667, 0.1784], ["N", 0.3333, 0.1667, 0.1784], ["N", 0.5, 0.5, 0.1784], ["N", 0.6667, 0.8333, 0.1784], ["N", 0.5, 0.0, 0.1784], ["N", 0.6667, 0.3333, 0.1784], ["N", 0.8333, 0.6667, 0.1784], ["N", 0.8333, 0.1667, 0.1784], ["Ga", 0.0, 0.5, 0.2198], ["Ga", 0.1667, 0.8333, 0.2198], ["Ga", 0.0, 0.0, 0.2198], ["Ga", 0.1667, 0.3333, 0.2198], ["Ga", 0.3333, 0.6667, 0.2198], ["Ga", 0.3333, 0.1667, 0.2198], ["Ga", 0.5, 0.5, 0.2198], ["Ga", 0.6667, 0.8333, 0.2198], ["Ga", 0.5, 0.0, 0.2198], ["Ga", 0.6667, 0.3333, 0.2198], ["Ga", 0.8333, 0.6667, 0.2198], ["Ga", 0.8333, 0.1667, 0.2198], ["N", 0.1667, 0.6667, 0.2333], ["N", 0.3333, 1.0, 0.2333], ["N", 0.1667, 0.1667, 0.2333], ["N", 0.3333, 0.5, 0.2333], ["N", 0.5, 0.8333, 0.2333], ["N", 0.5, 0.3333, 0.2333], ["N", 0.6667, 0.6667, 0.2333], ["N", 0.8333, 1.0, 0.2333], ["N", 0.6667, 0.1667, 0.2333], ["N", 0.8333, 0.5, 0.2333], ["N", 0.0, 0.8333, 0.2333], ["N", 1.0, 0.3333, 0.2333], ["H", 0.3333, 1.0, 0.2549], ["H", 0.1667, 0.1667, 0.2549], ["H", 0.3333, 0.5, 0.2549], ["H", 0.5, 0.8333, 0.2549], ["H", 0.6667, 0.6667, 0.2549], ["H", 0.6667, 0.1667, 0.2549], ["H", 0.8333, 0.5, 0.2549], ["H", 0.0, 0.8333, 0.2549], ["H", 1.0, 0.3333, 0.2549], ["O", 0.1632, 0.9421, 0.823], ["Zr", 0.7219, 0.4399, 0.71], ["O", 0.0574, 0.3545, 0.7235], ["O", 0.6862, 0.9116, 0.9626], ["O", 0.5984, 0.5486, 0.8587], ["Zr", 0.0614, 0.3796, 0.9305], ["O", 0.1157, 0.9811, 0.9108], ["Zr", 0.1186, 0.2927, 0.8635], ["O", 0.3564, 0.1767, 0.6328], ["O", 0.5739, 0.7801, 0.8551], ["Zr", 0.3106, 0.8066, 0.7664], ["O", 0.144, 0.1265, 0.7814], ["O", 0.0338, 0.0003, 0.9599], ["O", 0.7143, 0.8341, 0.6852], ["Zr", 0.1346, 0.2563, 0.7539], ["Zr", 0.84, 0.2134, 0.7194], ["Zr", 0.7279, 0.8038, 0.8842], ["O", 0.1472, 0.2956, 0.9598], ["O", 0.1041, 0.74, 0.687], ["Zr", 0.0986, 0.5549, 0.7135], ["O", 0.4114, 0.2502, 0.9113], ["O", 0.788, 0.6361, 0.6832], ["O", 0.3306, 0.9986, 0.6821], ["Zr", 0.9868, 0.8103, 0.9355], ["O", 0.4976, 0.7031, 0.8046], ["O", 0.4932, 0.994, 0.6355], ["Lu", 0.023, 0.9011, 0.7848], ["Zr", 0.5168, 0.7785, 0.7167], ["Zr", 0.2234, 0.7087, 0.9386], ["O", 0.6072, 0.1065, 0.9139], ["Zr", 0.3007, 0.4957, 0.6533], ["O", 0.1597, 0.8175, 0.6323], ["O", 0.2162, 0.1796, 0.7225], ["O", 0.5156, 0.8699, 0.7554], ["Lu", 0.0709, 0.1464, 0.6629], ["O", 0.9752, 0.9153, 0.741], ["O", 0.327, 0.6787, 0.631], ["O", 0.3053, 0.6956, 0.7289], ["O", 0.4777, 0.5892, 0.6868], ["O", 0.9785, 0.4816, 0.631], ["O", 0.0943, 0.2394, 0.9063], ["O", 0.9861, 0.6927, 0.799], ["O", 0.5415, 0.3323, 0.6854], ["O", 0.1437, 0.3277, 0.6308], ["O", 0.675, 0.3117, 0.6332], ["O", 0.8973, 0.4228, 0.6916], ["Zr", 0.5014, 0.3477, 0.8706], ["Zr", 0.2863, 0.5244, 0.8081], ["Lu", 0.9144, 0.2229, 0.8078], ["O", 0.6951, 0.3568, 0.8817], ["O", 0.6698, 0.165, 0.6791], ["O", 0.7582, 0.3229, 0.7384], ["Zr", 0.6684, 0.6851, 0.822], ["O", 0.699, 0.0377, 0.8002], ["Lu", 0.1793, 0.9755, 0.7163], ["O", 0.0008, 0.6254, 0.8582], ["O", 0.0482, 0.5792, 0.7525], ["O", 0.4526, 0.2279, 0.7829], ["O", 0.1148, 0.3739, 0.7887], ["O", 0.4227, 0.9534, 0.7993], ["O", 0.0168, 0.9776, 0.6326], ["O", 0.6866, 0.5441, 0.794], ["Zr", 0.5765, 0.9119, 0.9295], ["Zr", 0.2922, 0.7985, 0.6624], ["O", 0.7505, 0.994, 0.8973], ["O", 0.4816, 0.2304, 0.8384], ["Zr", 0.8802, 0.5478, 0.8905], ["O", 0.661, 0.7515, 0.7397], ["O", 0.2369, 0.4984, 0.8494], ["O", 0.4855, 0.5264, 0.6319], ["O", 0.0677, 0.1726, 0.831], ["Lu", 0.3952, 0.379, 0.7092], ["O", 0.818, 0.6841, 0.631], ["Zr", 0.7475, 0.1868, 0.8807], ["O", 0.3317, 0.7962, 0.8504], ["Zr", 0.726, 0.943, 0.7654], ["O", 0.6154, 0.0816, 0.8485], ["O", 0.0624, 0.5063, 0.9623], ["O", 0.3675, 0.7042, 0.963], ["Zr", 0.5173, 0.8918, 0.8281], ["O", 0.5533, 0.7315, 0.9097], ["O", 0.3808, 0.4101, 0.8095], ["Lu", 0.5871, 0.181, 0.8064], ["O", 0.2937, 0.2789, 0.8632], ["O", 0.9151, 0.2626, 0.8539], ["O", 0.8362, 0.6984, 0.9626], ["O", 0.8193, 0.8089, 0.8474], ["O", 0.0329, 0.6614, 0.9188], ["Zr", 0.8272, 0.7784, 0.7173], ["O", 0.4862, 0.8604, 0.6811], ["Zr", 0.9944, 0.7955, 0.6559], ["Zr", 0.6841, 0.9921, 0.6641], ["O", 0.8095, 0.3466, 0.7981], ["O", 0.2262, 0.6754, 0.8], ["O", 0.8076, 0.1395, 0.6306], ["O", 0.1535, 0.8194, 0.9621], ["O", 0.9031, 0.3622, 0.9069], ["O", 0.5737, 0.4322, 0.7357], ["O", 0.7057, 0.0032, 0.721], ["O", 0.8031, 0.8498, 0.7912], ["Zr", 0.8731, 0.5254, 0.7748], ["O", 0.8357, 0.6128, 0.7365], ["O", 0.2472, 0.3292, 0.6771], ["O", 0.8986, 0.1614, 0.6795], ["O", 0.9005, 0.146, 0.7589], ["O", 0.6618, 0.8353, 0.6332], ["O", 0.2249, 0.5915, 0.6783], ["Zr", 0.6487, 0.6693, 0.6569], ["O", 0.2088, 0.8999, 0.7554], ["O", 0.3366, 0.4252, 0.7518], ["O", 0.007, 0.9295, 0.6862], ["O", 0.6587, 0.332, 0.9609], ["O", 0.3379, 0.1638, 0.9621], ["O", 0.3732, 0.8259, 0.9113], ["Lu", 0.2695, 0.1738, 0.8206], ["Zr", 0.5127, 0.1854, 0.9385], ["Zr", 0.1913, 0.1529, 0.9314], ["O", 0.2112, 0.5418, 0.9118], ["Zr", 0.4979, 0.4159, 0.7751], ["O", 0.4878, 0.0084, 0.9606], ["Zr", 0.4848, 0.1612, 0.6594], ["Zr", 0.8462, 0.3191, 0.6525], ["O", 0.8338, 0.7059, 0.9027], ["Zr", 0.1446, 0.759, 0.8306], ["Lu", 0.3743, 0.6751, 0.881]]}, "definitions": "The barrier for holes is the channel's valence edge less the insulator's, and that for electrons is the insulator's conduction edge less the channel's. By our own rule, the glass's valence edge passes over one filled level for every 20 anions, which in oxides usually puts it 0.2 to 0.7 eV under the highest, and with nitrogen can put it further. Its conduction edge passes over up to as many empty levels that are spread over fewer than ten atoms.", "run_times": ["r²SCAN and HSE06 on the channel's crystal (4 atoms): 11 s on 16 vCPUs (Intel Xeon).", "melt, quench and vibrations of the glass with PET-MAD, 6 runs (87 atoms): 1,240 to 1,305 s each on 4 vCPUs (AMD EPYC).", "r²SCAN relaxation of the glass in the DFT code, 6 runs (87 atoms): 275 to 957 s each on 16 vCPUs (Intel Xeon).", "levels of the glass in the DFT code, once with HSE06 and twice with dielectric-dependent PBE0, 6 runs (87 atoms): 251 to 501 s each on 16 vCPUs (Intel Xeon).", "melt and quench of the insulator on the channel with PET-MAD, 10 runs (293 atoms): 653 to 1,608 s each on 16 vCPUs (AMD EPYC, Intel Xeon).", "r²SCAN relaxation of the stack in the DFT code, 10 runs (383 atoms): 479 to 1,152 s each on 16 vCPUs (Intel Xeon)."]}